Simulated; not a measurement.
{"formula": "Ca2IrPt3Al4", "space_group": "P-4m2", "property": "Bader charges", "method": {"name": "r²SCAN, with Bader's analysis of the density", "program": "our DFT code", "known_error": "In our tests on over 100 crystals, our DFT code's and VASP's mean charges of an element differed by 0.01 e in the median, and by about 0.3 e at most, in perchlorates, where our DFT code's match a calculation with all the electrons."}, "notes": ["Sites are numbered by element in the order of the structure's list, and are given only where an element's atoms differ by 0.05 e or more.", "A Bader charge is not an oxidation state: in a salt it's usually smaller, and in an alloy it also counts how the atoms share the space.", "Our own script averages the atoms' charges, and gives any maximum of the density on a bond between two like atoms of a non-metal or metalloid to those atoms.", "Electrons between the atoms, as in an electride, count as an atom's unless the density has a maximum there.", "The values leave out spin–orbit coupling."], "structure": {"cell": {"a": 4.232, "c": 10.285}, "sites": [["Ca", "2g", 0, 0.5, 0.2408], ["Ir", "1a", 0, 0, 0], ["Pt", "1b", 0.5, 0.5, 0], ["Pt", "2g", 0, 0.5, 0.6334], ["Al", "1c", 0.5, 0.5, 0.5], ["Al", "1d", 0, 0, 0.5], ["Al", "2g", 0, 0.5, 0.8756]], "relaxed_in": "r²SCAN", "starting_structure": "a calculated one from the Alexandria database"}, "values": {"mean_charges_e": {"Ca": 1.45, "Ir": -2.1, "Pt": -2.81, "Al": 1.91}, "charges_of_unlike_sites_e": {"Pt1": -1.98, "Pt2": -3.23, "Al1": 1.87, "Al2": 1.87, "Al3": 1.95}, "mean_basin_volumes_Å3": {"Ca": 13.3, "Ir": 28.1, "Pt": 33.8, "Al": 7.0}}, "ground_state": {"method": "r²SCAN", "program": "our DFT code", "energy_above_hull_meV_per_atom": 10, "magnetic_order": "none"}, "run_times": {"this_property": ["Our DFT code, r²SCAN single point with Bader charges (10 atoms, 486 k-points): 33 s on 4 vCPUs (AMD EPYC)."]}}